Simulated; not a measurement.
{"material": "amorphous SiO₂/largely crystalline HfO₂ with an oxide layer of 50% Ba and 50% Rb", "family": "dipole layers between amorphous silica and largely crystalline hafnia", "design": {"dopant": "Ba", "codopant": "Rb", "share": 50}, "added_cations_1e14_per_cm2": {"Ba": 3.63, "Rb": 3.63}, "method": "Learned potentials made this structure. NEP89 quenched the two films, and PET-MAD relaxed them, and then, with every mass set to 25 u, melted the middle of the stack at 5000 K, held it at 3200 K for 4.5 ps, cooled it to 1400 K in 9 ps and then to 100 K, and relaxed it. r²SCAN at 500 eV (PAW, Γ point, dipole correction) then relaxed it for up to 12 steps, towards 0.12 eV/Å. Atoms tagged 0 stayed where the potentials put them, and those tagged 2 moved as one body. The undoped stacks' and crystalline oxides' values were calculated beforehand in the DFT code, with the same PAW files. A threshold shift is the vacuum step of a blank, which is the same stack with a layer of HfO₂, less this stack's.", "check_against_measurements": "This method missed its check: for six elements, differences between mean shifts were 0.32 V off, where 0.25 was allowed and predicting no change gives 0.44. That supports a large change's direction, and not its size. The other quantities are unchecked. No measured shift was compared for Ba. No measured shift was compared for Rb.", "limits": "There is no silicon channel, gate metal or fixed charge, and the layer was put at the interface by hand. The potentials have no explicit long-range electrostatics. PET-MAD's energies favour large dipoles more than r²SCAN's do, so it probably exaggerates differences between layers. The slab's free faces can set its gap. The melt's height is fixed by an assumed volume for each oxide, which the added thickness mostly repeats.", "note": "This is one small glass. Its step scatters from glass to glass by 0.6 to 1.2 V, depending on the layer, so only the mean of many is a prediction. A state's shares are as the DFT code divides it among the atoms, and another division would give other shares.", "zero_of_the_shifts": "The blank only adds HfO₂ to HfO₂, which should shift nothing, yet its vacuum step lies 0.26 ± 0.05 V from that of the stack with no layer, for an unknown cause. So the zero of these shifts is unsure by about that much, and those from the blank were mostly more negative than the measured ones.", "threshold_shift_of_all_cells_V": {"mean": -1.64, "standard_error": 0.106, "cells": 126, "mean_from_the_stack_with_no_layer": -1.378}, "r2SCAN": {"vacuum_step_hafnia_less_silica_eV": 3.146, "slab_gap_eV": 0.586, "highest_filled_state_shares": {"O": 0.94, "Si": 0.0, "Hf": 0.02, "Ba": 0.02, "Rb": 0.02}, "lowest_empty_state_shares": {"O": 0.6, "Si": 0.36, "Hf": 0.0, "Ba": 0.01, "Rb": 0.03}, "threshold_shift_V": -3.693, "largest_force_left_eV_per_angstrom": 0.115, "dopants": {"Ba": {"effective_coordination_number": 4.93, "oxygen_bond_angstrom": 2.605, "share_of_its_oxygens_on_Si": 0.19, "share_of_its_oxygens_on_Hf": 0.81}, "Rb": {"effective_coordination_number": 5.04, "oxygen_bond_angstrom": 2.881, "share_of_its_oxygens_on_Si": 0.48, "share_of_its_oxygens_on_Hf": 0.52}}, "Si_O_Si_bridges": 46, "oxygens_on_one_Si": 3, "O_O_bonds": 0}, "structure_from_the_learned_potentials": {"cell_angstrom": [10.5, 10.5, 30.0], "elements": "O O Si Si O O O O O Si O O O Si Si Si O O Si O Si O O Si O Si O Si O O O O O O O Si Si O Si O Si Si Si O O O Si Si O Si O O O O Si O O Si O O O O O O Si O O O O O Si O Hf O O O O Hf Hf Hf O O O O O Hf O Hf O Hf O O O O Hf Hf O O Hf O O O Hf Hf Hf O O O O Hf O O Hf O O Hf Hf O O O O O O O O Hf O Hf O O O O Hf O O O Hf Hf O Hf O O Hf O O O O O Ba Rb O Ba Ba Rb Rb Rb Ba O", "tags": "01011100010100111110101100111011011000000010000101000001101110110101001122121222111121212111222212121112122211222112112212211112111212212221121211111111111111", "positions_angstrom": [[4.548, 9.423, 6.444], [9.675, 3.758, 9.533], [1.286, 8.733, 9.053], [2.381, 1.915, 9.395], [4.697, 9.982, 11.322], [2.562, 0.875, 10.641], [8.358, 1.677, 8.614], [8.595, 7.397, 7.907], [8.01, 4.345, 7.719], [5.17, 6.872, 10.184], [7.079, 8.586, 5.954], [9.745, 2.352, 11.656], [4.397, 6.359, 8.831], [4.321, 5.8, 7.334], [4.251, 8.746, 12.337], [1.839, 10.272, 11.601], [8.88, 8.734, 10.17], [6.155, 5.656, 10.808], [9.719, 3.87, 11.132], [0.946, 1.65, 8.596], [9.374, 7.438, 9.272], [2.76, 8.645, 8.365], [6.138, 1.303, 9.962], [4.782, 3.186, 12.935], [8.089, 6.135, 5.728], [7.242, 4.876, 6.375], [6.29, 8.089, 10.017], [5.862, 0.555, 11.339], [2.694, 9.309, 12.592], [6.336, 0.711, 5.472], [4.106, 7.423, 11.291], [3.535, 3.952, 12.256], [6.229, 2.314, 7.511], [5.114, 8.547, 13.606], [1.574, 2.481, 12.844], [0.662, 1.818, 6.985], [0.393, 9.435, 6.378], [3.767, 2.085, 8.446], [6.037, 2.273, 5.914], [2.039, 2.406, 6.409], [8.977, 3.139, 8.183], [6.831, 1.205, 8.512], [0.068, 1.719, 12.919], [0.237, 0.528, 6.079], [6.647, 10.227, 7.891], [4.456, 2.57, 5.773], [3.451, 2.866, 7.028], [7.481, 8.647, 11.004], [1.895, 8.942, 5.936], [1.99, 3.591, 11.75], [9.952, 2.892, 6.9], [6.951, 3.549, 5.402], [3.434, 4.455, 7.311], [9.718, 8.455, 5.785], [8.378, 7.651, 6.32], [5.38, 1.835, 12.31], [2.204, 3.314, 10.183], [3.227, 8.516, 6.791], [7.19, 10.107, 11.698], [0.655, 4.589, 11.694], [9.813, 1.836, 14.258], [3.613, 6.975, 6.464], [5.35, 3.726, 14.248], [7.734, 7.378, 12.078], [6.135, 9.835, 6.394], [8.794, 6.17, 10.078], [0.512, 7.299, 9.23], [0.551, 0.215, 12.468], [0.296, 9.447, 7.991], [5.799, 5.492, 6.768], [7.705, 5.931, 11.25], [1.228, 9.249, 10.533], [1.493, 0.159, 23.068], [5.328, 8.913, 22.589], [9.273, 7.134, 20.382], [0.125, 0.163, 24.541], [1.246, 7.1, 20.968], [9.33, 1.909, 24.168], [1.493, 7.159, 23.067], [9.33, 8.907, 24.171], [2.769, 0.31, 17.259], [6.931, 0.111, 16.673], [3.723, 2.217, 19.552], [9.296, 0.157, 20.209], [5.373, 7.162, 24.547], [8.107, 7.158, 18.433], [8.185, 0.159, 24.596], [5.417, 5.649, 20.433], [2.605, 1.909, 22.784], [10.252, 5.365, 20.392], [3.74, 5.096, 19.486], [6.647, 1.678, 18.949], [0.126, 7.162, 24.541], [8.185, 3.66, 24.595], [4.078, 8.908, 24.172], [6.742, 7.159, 23.073], [8.075, 7.265, 16.47], [0.078, 5.415, 22.584], [2.525, 0.296, 19.195], [7.853, 1.909, 22.785], [4.249, 7.459, 20.231], [9.132, 3.617, 20.631], [7.719, 3.593, 18.868], [1.493, 3.659, 23.067], [5.713, 8.898, 20.42], [8.184, 7.158, 24.598], [5.374, 0.161, 24.546], [7.854, 5.41, 22.784], [6.757, 3.715, 17.162], [5.422, 1.69, 20.455], [7.856, 8.908, 22.785], [5.374, 3.661, 24.547], [4.077, 5.408, 24.173], [1.633, 8.891, 19.132], [8.993, 5.231, 18.602], [4.078, 1.908, 24.174], [8.327, 0.134, 18.171], [6.642, 7.162, 21.051], [0.079, 8.913, 22.584], [5.327, 5.414, 22.59], [6.836, 8.826, 18.802], [0.125, 3.66, 24.54], [2.933, 3.66, 24.595], [9.425, 8.774, 18.53], [1.173, 5.414, 18.915], [10.27, 1.922, 20.41], [6.269, 3.692, 20.698], [6.742, 0.158, 23.074], [6.59, 0.131, 21.067], [1.24, 3.659, 20.921], [2.843, 3.575, 17.129], [2.933, 0.159, 24.596], [2.551, 6.972, 19.264], [0.078, 1.914, 22.582], [2.606, 8.909, 22.781], [1.269, 0.223, 20.954], [9.329, 5.409, 24.169], [6.742, 3.66, 23.073], [5.327, 1.914, 22.589], [2.366, 3.682, 19.036], [1.187, 1.918, 18.945], [2.932, 7.159, 24.594], [10.421, 8.877, 20.344], [2.605, 5.409, 22.783], [9.111, 2.141, 18.45], [3.084, 7.094, 17.411], [8.452, 4.641, 11.923], [4.356, 10.328, 19.872], [0.728, 1.888, 16.451], [4.818, 8.868, 16.533], [6.424, 5.86, 18.769], [5.091, 1.805, 16.858], [4.728, 5.337, 16.728], [0.838, 8.417, 16.586], [0.533, 7.275, 12.363], [8.444, 4.626, 15.393], [8.1, 9.458, 14.991], [9.598, 0.027, 16.655]]}, "structure_after_r2SCAN": {"cell_angstrom": [10.5, 10.5, 30.0], "elements": "O O Si Si O O O O O Si O O O Si Si Si O O Si O Si O O Si O Si O Si O O O O O O O Si Si O Si O Si Si Si O O O Si Si O Si O O O O Si O O Si O O O O O O Si O O O O O Si O Hf O O O O Hf Hf Hf O O O O O Hf O Hf O Hf O O O O Hf Hf O O Hf O O O Hf Hf Hf O O O O Hf O O Hf O O Hf Hf O O O O O O O O Hf O Hf O O O O Hf O O O Hf Hf O Hf O O Hf O O O O O Ba Rb O Ba Ba Rb Rb Rb Ba O", "tags": "01011100010100111110101100111011011000000010000101000001101110110101001122121222111121212111222212121112122211222112112212211112111212212221121211111111111111", "positions_angstrom": [[4.548, 9.423, 6.444], [9.655, 3.697, 9.566], [1.286, 8.733, 9.053], [2.38, 1.922, 9.417], [4.698, 9.953, 11.241], [2.569, 0.867, 10.625], [8.358, 1.677, 8.614], [8.595, 7.397, 7.907], [8.01, 4.345, 7.719], [5.182, 6.86, 10.184], [7.079, 8.586, 5.954], [9.764, 2.369, 11.802], [4.397, 6.359, 8.831], [4.321, 5.8, 7.334], [4.245, 8.715, 12.252], [1.842, 10.273, 11.604], [8.869, 8.719, 10.167], [6.161, 5.645, 10.773], [9.735, 3.843, 11.185], [0.946, 1.65, 8.596], [9.375, 7.425, 9.295], [2.76, 8.645, 8.365], [6.139, 1.292, 9.951], [4.691, 3.078, 13.008], [8.089, 6.135, 5.728], [7.242, 4.876, 6.375], [6.298, 8.071, 10.006], [5.852, 0.54, 11.344], [2.721, 9.306, 12.562], [6.336, 0.711, 5.472], [4.054, 7.41, 11.203], [3.572, 3.926, 12.189], [6.229, 2.314, 7.511], [5.153, 8.418, 13.46], [1.624, 2.497, 12.842], [0.662, 1.818, 6.985], [0.393, 9.435, 6.378], [3.767, 2.085, 8.446], [6.037, 2.273, 5.914], [2.039, 2.406, 6.409], [8.977, 3.139, 8.183], [6.831, 1.205, 8.512], [0.137, 1.721, 13.055], [0.237, 0.528, 6.079], [6.647, 10.227, 7.891], [4.456, 2.57, 5.773], [3.451, 2.866, 7.028], [7.473, 8.634, 11.02], [1.895, 8.942, 5.936], [2.003, 3.615, 11.754], [9.952, 2.892, 6.9], [6.951, 3.549, 5.402], [3.434, 4.455, 7.311], [9.718, 8.455, 5.785], [8.378, 7.651, 6.32], [5.356, 1.791, 12.306], [2.169, 3.324, 10.168], [3.227, 8.516, 6.791], [7.182, 10.099, 11.664], [0.66, 4.61, 11.69], [9.973, 1.749, 14.44], [3.613, 6.975, 6.464], [5.106, 3.532, 14.396], [7.745, 7.347, 12.057], [6.135, 9.835, 6.394], [8.78, 6.14, 10.04], [0.512, 7.299, 9.23], [0.595, 0.238, 12.486], [0.296, 9.447, 7.991], [5.799, 5.492, 6.768], [7.71, 5.905, 11.233], [1.212, 9.264, 10.524], [0.642, -1.464, 23.401], [4.477, 7.291, 22.921], [8.443, 5.541, 20.702], [-0.727, -1.46, 24.873], [0.406, 5.466, 21.271], [8.479, 0.286, 24.501], [0.641, 5.536, 23.399], [8.479, 7.285, 24.503], [1.84, -1.314, 17.552], [6.031, -1.54, 17.046], [2.874, 0.579, 19.879], [8.451, -1.442, 20.52], [4.522, 5.539, 24.88], [7.246, 5.571, 18.874], [7.334, -1.464, 24.929], [4.554, 4.031, 20.79], [1.754, 0.286, 23.117], [9.417, 3.738, 20.733], [2.89, 3.479, 19.81], [5.835, 0.062, 19.286], [-0.726, 5.539, 24.874], [7.333, 2.037, 24.928], [3.226, 7.285, 24.504], [5.89, 5.537, 23.406], [7.123, 5.676, 16.894], [-0.774, 3.792, 22.916], [1.664, -1.315, 19.511], [7.002, 0.287, 23.117], [3.407, 5.847, 20.483], [8.272, 1.992, 20.935], [6.859, 1.988, 19.193], [0.641, 2.037, 23.4], [4.842, 7.291, 20.798], [7.333, 5.536, 24.93], [4.522, -1.462, 24.878], [7.002, 3.788, 23.116], [5.934, 2.049, 17.44], [4.589, 0.084, 20.792], [7.004, 7.286, 23.117], [4.522, 2.038, 24.88], [3.226, 3.786, 24.506], [0.799, 7.268, 19.451], [8.143, 3.631, 18.933], [3.227, 0.285, 24.506], [7.499, -1.444, 18.467], [5.789, 5.54, 21.363], [-0.773, 7.291, 22.917], [4.476, 3.791, 22.922], [6.018, 7.235, 19.207], [-0.727, 2.038, 24.872], [2.081, 2.037, 24.928], [8.597, 7.202, 18.828], [0.313, 3.767, 19.229], [9.432, 0.317, 20.76], [5.408, 2.068, 20.999], [5.891, -1.464, 23.406], [5.71, -1.476, 21.399], [0.387, 2.039, 21.234], [2.041, 1.937, 17.466], [2.082, -1.464, 24.928], [1.68, 5.329, 19.577], [-0.774, 0.291, 22.915], [1.755, 7.287, 23.113], [0.429, -1.4, 21.257], [8.478, 3.786, 24.502], [5.89, 2.037, 23.406], [4.475, 0.292, 22.922], [1.527, 2.057, 19.37], [0.338, 0.307, 19.26], [2.081, 5.536, 24.927], [9.597, 7.282, 20.675], [1.754, 3.787, 23.115], [8.278, 0.537, 18.719], [2.161, 5.427, 17.692], [8.444, 4.62, 11.897], [3.55, 8.698, 20.035], [-0.154, 0.348, 16.789], [3.956, 7.276, 17.315], [5.593, 4.189, 19.125], [4.196, 0.16, 17.278], [3.964, 3.739, 17.139], [-0.063, 6.828, 16.936], [0.48, 7.382, 12.778], [7.872, 3.222, 15.989], [7.072, 7.707, 15.382], [8.685, -1.532, 16.811]]}, "run_times": ["melt and quench of 2 cells with the learned potential PET-MAD, 64 runs (158 atoms): 2,030 to 7,822 s each on 4 vCPUs (AMD EPYC, Intel Xeon).", "r²SCAN relaxation, 126 runs (158 atoms): 132 to 1,208 s each on 16 vCPUs (AMD EPYC, Intel Xeon).", "HSE06 single point, 4 runs (158 atoms): 403 to 913 s each on 16 vCPUs (AMD EPYC, Intel Xeon)."]}